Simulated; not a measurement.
{"formula": "C18H6F6N2O4", "space_group": "P2_1/c", "property": "point defect", "of": {"defect": "N vacancy"}, "method": {"name": "r²SCAN+rVV10 supercell at one k-point, searched from several starting structures in PBEsol, corrected for its size, and set against HSE06's band edges", "program": "VASP 6.6.1, with our DFT code for the band edges and the permittivity, and pydefect 0.10.1 for the correction", "known_error": "Seven anion vacancies' levels were 0.6 eV from measured ones on average; formation energies were 0.5 eV off for Schottky and Frenkel pairs, nearly all in halides, and a like calculation of neutral oxygen vacancies was 0.8 eV off."}, "notes": ["Charges from +3 to −1 were calculated, in a supercell of 144 atoms whose images lie 9.6 Å apart. There, at one mean-value k-point, away from Γ, VASP relaxed 14 defect structures with PBEsol, and then, with r²SCAN+rVV10, the best at each charge that the defect held. A relaxation stops, often at its first step in the second functional, once it is predicted to gain under 4 meV more in the first or 8 meV in the second, and that gain is counted. One that runs out of steps may have up to 50 meV left. The size correction (after Kumagai and Oba) uses a static permittivity of 3.0 to 4.2 by axis.", "The remaining notes are on the crystal's structure and ground state.", "In a crystal of molecules, the gap in r²SCAN+rVV10 was typically 35 to 45% narrower than by G₀W₀ in our tests."], "caution": "Some of these results are doubtful; see the notes after them.", "structure": {"cell": {"a": 10.365, "b": 4.792, "c": 17.428, "beta": 121.24}, "sites": [["C", "4e", 0.0127, 0.2657, 0.424], ["C", "4e", 0.0526, 0.0513, 0.4866], ["C", "4e", 0.069, 0.5803, 0.3338], ["C", "4e", 0.1128, 0.1434, 0.8987], ["C", "4e", 0.1974, 0.5666, 0.0228], ["C", "4e", 0.256, 0.2344, 0.4349], ["C", "4e", 0.2976, 0.0211, 0.498], ["C", "4e", 0.3082, -0.0113, 0.8496], ["C", "4e", 0.3981, 0.5942, 0.3067], ["H", "4e", 0.0963, 0.6328, 0.6074], ["H", "4e", 0.2331, 0.7328, 0.0715], ["H", "4e", 0.4079, 0.5756, 0.0268], ["O", "4e", 0.0476, 0.2072, 0.2032], ["O", "4e", 0.1799, 0.6586, 0.3147], ["N", "4e", 0.3535, 0.1842, 0.9071], ["F", "4e", 0.3348, 0.0179, 0.7242], ["F", "4e", 0.4004, 0.629, 0.7978], ["F", "4e", 0.4601, 0.4977, 0.6452]], "relaxed_in": "r²SCAN+rVV10", "starting_structure": "a measured one from the Crystallography Open Database"}, "values": {"host_band_gap_eV": 3.39, "stable_charges": [1, 0, -1], "transition_levels": [{"charges": "+1/0", "above_valence_band_eV": 0.26, "below_conduction_band_eV": 3.13}, {"charges": "0/-1", "above_valence_band_eV": 2.56, "below_conduction_band_eV": 0.83}], "formation_energy_with_fermi_level_at_valence_band_top_eV": {"+1": 1.01, "0": 1.27, "-1": 3.83}, "formation_energy_with_fermi_level_in_mid_gap_eV": 1.27, "growth_for_these_energies": {"chemical_potentials_from_elements_at_0_K_eV": {"N": 0.0}, "in_equilibrium_with": ["the phases into which the crystal would decompose, in its place"]}, "unpaired_electrons": {"+1": 0, "0": 1, "-1": 0}, "capture_of_a_carrier": {"charge_before": -1, "captures": "hole", "zero_phonon_line_eV": 2.56, "relaxation_energy_eV": 0.29, "mean_phonon_energy_meV": 132, "huang_rhys_factor": null, "classical_barrier_to_nonradiative_capture_eV": 4.54, "emission_peak_if_radiative_eV": 2.28, "emission_width_at_300_K_eV": 0.46}}, "ground_state": {"method": "r²SCAN+rVV10", "program": "our DFT code", "energy_above_hull_meV_per_atom": 259, "magnetic_order": "none"}, "notes_on_the_results": {"notes": ["Aligned by the mean electrostatic potential, HSE06's valence-band top lies 0.28 eV below r²SCAN+rVV10's, and its conduction-band bottom 0.36 eV above r²SCAN+rVV10's, whose gap is 2.75 eV with the supercell's settings. Unless it is said below, a deep level stays put while those edges move, so its depth changes by that edge's shift.", "At a charge of +1, one F atom nearby moves 1.2 Å towards the site, and then has 1 C at 1.35 Å, while 2 other F atoms move 0.8 Å towards the site, and two C have formed a bond of 1.41 Å. At a charge of 0, with one unpaired electron, one F atom nearby moves 1.2 Å towards the site, and then has 1 C at 1.36 Å, while 2 other F atoms move 0.7 Å towards the site, and two C have formed a bond of 1.42 Å. At a charge of −1, one F atom nearby moves 1.1 Å towards the site, and then has 1 C at 1.36 Å, while 2 other F atoms move 0.7 Å towards the site, and two C have formed a bond of 1.39 Å.", "By these energies the crystal can't form from F₂, H₂, N₂ and O₂ at 1000 K and 1 bar (−1.09 eV for F, −0.71 eV for H, −1.03 eV for N and −1.10 eV for O), so, of the growths that its competing phases allow, the one that needs the least of those gases is taken, whether or not it is the best. These energies put the crystal 258 meV per atom above its competing phases of other formulas, so it is taken as level with them, which narrows the chemical potentials' range or fixes them.", "At a charge of −1 the defect can capture a hole from the valence-band top, which frees 2.56 eV. The atoms then move, by 2.4 amu^½ Å in mass-weighted distance, and give 0.29 eV to phonons, so the emission peaks at 2.28 eV. Of that relaxation, 0.06 eV is the correction for the cell's size, mostly for the ions' polarisation beyond it. The motion and its forces are only those within the cell. By the forces that set off that motion, the phonons' mean energy is 132 meV, and so the Huang–Rhys factor is 2.2. That makes the band 0.46 eV wide at half its height in the cold, and 0.46 eV at 300 K. The two states' parabolas cross 4.5 eV up, which is the classical barrier to capture without light. Any error in HSE06's gap passes into these energies. Stiff modes rule the phonons' mean energy, and far softer ones the atoms' motion, so that Huang–Rhys factor can't be trusted. In our tests in GaN, this method's emission peaks were 0.15 to 0.9 eV too low.", "No growth is in equilibrium with so unstable a crystal. Its own atoms' chemical potentials are on average 0.26 eV higher than those that are used, and one element's may be many times that, which would shift the formation energies, but not the levels.", "The level (+1/0) lies inside r²SCAN's own valence band, and would leave the gap if it moved with that edge to HSE06's. Only the nearest neighbours are listed, so longer bonds may be left out. HSE06 often makes so wide a gap too narrow, by a few tenths of an eV or, in the widest, by over 2 eV, so levels may lie further from one edge or both than is given, and one just inside the true gap may be missed. The edges' error also passes into the formation energies of charged states, and of those with a shallow or localised carrier.", "The remaining notes are on the crystal's structure and ground state.", "Its volume ends 8% smaller than in the measured structure from which it began. The calculation leaves out thermal and zero-point expansion."]}, "run_times": {"this_property": ["Our DFT code, r²SCAN single point, 2 runs (72 atoms): 10 s (16 k-points) and 55 s (48 k-points) on 16 vCPUs.", "Our DFT code, r²SCAN single point with band energies, 4 runs (72 atoms): from 10 s (30 k-points, bands at 4 k-points) to 24 s (16 k-points, bands at 42 k-points) on 16 vCPUs (AMD EPYC), summing to 59 s.", "Our DFT code, HSE06 single point with band energies (72 atoms, 18 k-points, bands at 3 k-points): 6.7 min on 32 vCPUs (Intel Xeon).", "Our DFT code, r²SCAN DFPT Γ-point phonons, permittivity and Born charges with their ground state (72 atoms, 24 k-points, further k-points of its own for the field's response): 10 min on 16 vCPUs (Intel Xeon).", "pydefect, finite-size charge corrections, 14 runs: 2 to 3 s each on 4 vCPUs (Intel Xeon), summing to 33 s.", "Its runs, timed or not, include those on the perfect crystal, and any on an element, but not those behind its hull of competing phases."]}}